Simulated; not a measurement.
{"formula": "InGaBr2", "space_group": "P2_1/m", "property": "spin–orbit splittings at the band edges", "method": {"name": "r²SCAN with spin–orbit coupling", "program": "dft", "known_error": "In our tests on 11 semiconductors with no atom heavier than tellurium, r²SCAN's split-off energies were typically 5% under the measured ones (in Carrier and Wei, arXiv:cond-mat/0403409), while its gaps are usually too narrow, and its spin splittings have had only one test against measurement (Sakano et al., arXiv:1205.3005)."}, "notes": ["The bands, and so the gap, were made self-consistent with spin–orbit coupling, with no atom moved.", "The crystal has an inversion, which with time reversal keeps every level twofold, so no band's spins are split.", "Coordinates of k are in the reciprocal axes of the conventional cell.", "The remaining notes are on the crystal's structure and ground state.", "The gap of a halide in r²SCAN+rVV10 is typically 25 to 35% too narrow, by our tests."], "values": {"r²SCAN_gap_without_the_coupling_eV": 1.17, "r²SCAN_gap_with_the_coupling_eV": 1.16, "valence_top_at": "near k = (0.25, 0, −0.1)", "conduction_bottom_at": "near k = (0.5, 0.33, 0)", "valence_spin_splitting_meV": 0, "valence_spin_splitting_coefficient_α_eV_Å": 0, "conduction_spin_splitting_meV": 0, "conduction_spin_splitting_coefficient_α_eV_Å": 0}, "structure": {"cell": {"a": 6.343, "b": 4.336, "c": 8.99, "beta": 111.13}, "sites": [["In", "2e", 0.1853, 0.25, 0.2964], ["Ga", "2e", 0.2346, 0.25, 0.801], ["Br", "2e", 0.6985, 0.25, 0.4176], ["Br", "2e", 0.6967, 0.25, 0.9308]], "relaxed_in": "r²SCAN+rVV10", "starting_structure": "a calculated one from the Alexandria database"}, "ground_state": {"method": "r²SCAN+rVV10", "program": "dft", "energy_above_hull_meV_per_atom": 73, "magnetic_order": "none"}, "notes_on_the_results": {"notes": ["Without the coupling, neither edge is a threefold level that lies clear of the other bands, so no split-off energy is given."]}, "run_times": {"this_property": ["r²SCAN single point, 2 runs (8 atoms): 7 s (36 k-points) and 17 s (180 k-points) on 4 vCPUs (Intel Xeon).", "r²SCAN single point with band energies, 3 runs (8 atoms, 36 k-points): from 13 s (bands at 33 k-points) to 17 s (bands at 110 k-points) on 4 vCPUs (Intel Xeon), summing to 45 s.", "r²SCAN+SOC single point with band energies (8 atoms, 36 k-points, with a search for the band edges over many further k-points): 12 s on 16 vCPUs (Intel Xeon).", "Together these used 7.8 vCPU-minutes."]}}